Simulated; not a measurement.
{"formula": "Sc5TiCu4", "space_group": "P4/mmm", "property": "electric field gradients and quadrupole couplings", "method": {"name": "r²SCAN", "program": "dft", "known_error": "In our tests on 74 crystals, none a known magnet or with a U, 83 quadrupole couplings lay typically 10% from the measured ones, but small ones can be far off, and in four salts with nearly degenerate d orbitals Fe's Mössbauer splittings were mostly 1.6 to 3 times too large."}, "notes": ["The gradients are for atoms at rest. Vzz is the tensor's principal value of largest size. A coupling is the size of eQVzz/h, for the isotope's tabulated quadrupole moment Q (Stone, IAEA, INDC(NDS)-0833, 2021). A site's number counts its element's sites in the structure's order.", "The gradients are those of the magnetic state, whose order, uneven filling of the orbitals or slight distortion can give a site a gradient or an asymmetry that the structure's symmetry forbids. Where it makes a site's atoms differ, the largest is given. An NQR line leaves out the hyperfine field of that order, which would split it.", "The remaining notes are on the crystal's structure and ground state.", "r²SCAN can give a metal moments that are too large, or that the real one lacks, and can choose the wrong order."], "caution": "Some of these results are doubtful; see the notes after them.", "values": {"sites": {"Sc1": {"Vzz_1e21_V_per_m2": null}, "Sc2": {"Vzz_1e21_V_per_m2": -0.17, "asymmetry": 0.0, "isotope": "45Sc", "quadrupole_coupling_size_MHz": 0.895, "highest_NQR_line_MHz": 0.192}, "Sc3": {"Vzz_1e21_V_per_m2": -0.69, "asymmetry": 0.0, "isotope": "45Sc", "quadrupole_coupling_size_MHz": 3.65, "highest_NQR_line_MHz": 0.783}, "Ti": {"Vzz_1e21_V_per_m2": -0.04, "asymmetry": 0.0, "isotope": "49Ti", "quadrupole_coupling_size_MHz": 0.245, "highest_NQR_line_MHz": 0.053}, "Cu1": {"Vzz_1e21_V_per_m2": -0.27, "asymmetry": 0.0, "Vzz_axis": "along c", "isotope": "63Cu", "quadrupole_coupling_size_MHz": 1.44, "highest_NQR_line_MHz": 0.72}, "Cu2": {"Vzz_1e21_V_per_m2": -0.93, "asymmetry": 0.0, "Vzz_axis": "along c", "isotope": "63Cu", "quadrupole_coupling_size_MHz": 4.97, "highest_NQR_line_MHz": 2.49}}}, "structure": {"cell": {"a": 3.215, "c": 17.253}, "sites": [["Sc", "1a", 0, 0, 0], ["Sc", "2g", 0, 0, 0.1892], ["Sc", "2g", 0, 0, 0.3797], ["Ti", "1d", 0.5, 0.5, 0.5], ["Cu", "2h", 0.5, 0.5, 0.0938], ["Cu", "2h", 0.5, 0.5, 0.2842]], "relaxed_in": "r²SCAN", "starting_structure": "a calculated one from the Alexandria database"}, "ground_state": {"method": "r²SCAN", "program": "dft", "energy_above_hull_meV_per_atom": 37, "magnetic_order": "antiferromagnetic"}, "notes_on_the_results": {"notes": ["In 10²¹ V/m², Vzz comes out as +0.05 (asymmetry 0.00) at Sc1. That isn't given as a value, since it changes much with the k-points.", "At Cu1, a coarser mesh of k-points changes the gradient by 12%.", "By Löwdin's projections, Cu1's d orbitals hold 9.68 electrons, and dxy + dx²−y² − (dxz + dyz)/2 − dz² is 0.00, with z along the axis of Vzz; Cu2's d orbitals hold 9.69 electrons, and dxy + dx²−y² − (dxz + dyz)/2 − dz² is 0.00, with z along the axis of Vzz. These counts move charge from anions to cations, so they compare only between sites with like neighbours, and to about 0.03 electron. A positive imbalance makes Vzz more positive, but uneven p orbitals, which aren't counted, often outweigh it.", "At Sc2, Sc3 and Ti, a coarser mesh of k-points may change the gradient by up to a quarter, or by 0.04 × 10²¹ V/m² where it is small."]}, "run_times": {"this_property": ["r²SCAN single point with electric field gradients, 2 runs (20 atoms, spin-polarised): 38 s (256 k-points) and 67 s (588 k-points) on 16 vCPUs (AMD EPYC).", "r²SCAN single point (20 atoms, 256 k-points, spin-polarised): 44 s on 16 vCPUs (AMD EPYC).", "Together these used 40 vCPU-minutes."]}}